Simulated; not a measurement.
{"formula": "NaAcTc2O8", "space_group": "I-4", "property": "orbital make-up of the electronic states", "method": {"name": "r²SCAN, with Löwdin's projections of the states", "program": "our DFT code", "known_error": "In our tests on 61 crystals, our DFT code and VASP agreed within 0.05 eV on a centre and 1 point on a share nine times in ten, but another choice of orbitals often changes a share by 10 to 60% of itself, and typically moves a centre by 0.1 eV, or by 0.3 for an early metal's d and 0.7 for a metal's p."}, "notes": ["Our DFT code projects the states on free atoms' orbitals, made orthogonal by Löwdin's method, and our own script averages over energy, so counts and shares are approximate.", "A shell's centre is the mean energy of the middle 80% of its filled states, over all its element's atoms, and its marks are the means around their 10% and 90% points. Its count includes its share of the bonds, so a formally empty shell has one too.", "What a shell has below the lowest energy that is counted, as in the 2s bands of N, O and F, is left out, so its count can be short.", "Energies are from the valence-band top, and states are counted down to −12 eV. A shell may have gaps between its marks, so its centre is a mean and needn't be a level. Weight in a distant band can pull a mark far out, and the centre too.", "The shares of the highest filled and the lowest empty state are means over any states that are degenerate with them. Those within 0.3 eV can differ, since a flatter band nearby can outweigh that state.", "The rest of the states lies in shells that aren't named, such as most elements' outer s, or in no orbital, as between the atoms. Most metals' empty p shells aren't projected on, so their neighbours' counts and shares take in part of that weight.", "The d shell of Ac is wide enough to take in part of the neighbours' states, so its weight in the filled states can be too high.", "The f shell of Ac is empty in the free atom, so its count is mixed in from other states, and its weight in the filled states depends much on the projection.", "The values leave out spin–orbit coupling.", "The remaining notes are on the crystal's structure and ground state.", "r²SCAN can choose the wrong magnetic order, or give one to a crystal that really has none."], "caution": "The crystal's structure or ground state is in some doubt; see the notes after the results.", "values": {"filled_shells": {"Ac 6d": {"electrons_per_atom": 1.0, "centre_eV": -5.61, "lower_mark_eV": -7.3, "upper_mark_eV": -3.1}, "Ac 5f": {"electrons_per_atom": 0.4, "centre_eV": -4.9, "lower_mark_eV": -6.9, "upper_mark_eV": -2.8}, "Tc 4d": {"electrons_per_atom": 4.4, "centre_eV": -6.43, "lower_mark_eV": -7.3, "upper_mark_eV": -2.0}, "O 2p": {"electrons_per_atom": 4.7, "centre_eV": -4.72, "lower_mark_eV": -7.0, "upper_mark_eV": -3.1}}, "shares_within_0.3_eV_of_the_valence_band_top_percent": {"Tc 4d": 49, "O 2p": 44, "Ac 6d": 2, "Ac 5f": 1, "the rest": 4}, "shares_within_0.3_eV_of_the_conduction_band_bottom_percent": {"Tc 4d": 52, "O 2p": 39, "Ac 6d": 6, "Ac 5f": 1, "the rest": 2}, "shares_of_the_highest_filled_state_percent": {"Tc 4d": 49, "O 2p": 46, "Ac 6d": 2, "Ac 5f": 1, "the rest": 3}, "shares_of_the_lowest_empty_state_percent": {"Tc 4d": 54, "O 2p": 34, "Ac 6d": 10, "the rest": 1}}, "structure": {"cell": {"a": 5.424, "c": 11.856}, "sites": [["Na", "2a", 0, 0, 0], ["Ac", "2c", 0, 0.5, 0.25], ["Tc", "2b", 0, 0, 0.5], ["Tc", "2d", 0, 0.5, 0.75], ["O", "8g", 0.1413, 0.2385, 0.4214], ["O", "8g", 0.1358, 0.7455, 0.8262]], "relaxed_in": "r²SCAN", "starting_structure": "a calculated one from the Alexandria database"}, "ground_state": {"method": "r²SCAN", "program": "our DFT code", "energy_above_hull_meV_per_atom": 41, "magnetic_order": "ferrimagnetic"}, "notes_on_the_results": {"notes": ["The remaining notes are on the crystal's structure and ground state.", "Its opposed Tc moments are equal, as in an antiferromagnet, and it counts as ferrimagnetic only because no symmetry relates their sites.", "Without a U, the gap in r²SCAN of a compound with moments on an open d shell can be several times too narrow."]}, "run_times": {"this_property": ["Our DFT code, r²SCAN single point with density of states (12 atoms, 6×6×6 k-mesh, 11×11×11 k-mesh for the density of states, spin-polarised): 72 s on 16 vCPUs (Intel Xeon)."]}}